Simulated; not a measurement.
{"formula": "Ag2NiO2", "space_group": "C2/m", "property": "Bader charges", "method": {"name": "r²SCAN, with Bader's analysis of the density", "program": "our DFT code", "known_error": "In our tests on over 100 crystals, our DFT code's and VASP's mean charges of an element differed by 0.01 e in the median, and by about 0.3 e at most, in perchlorates, where our DFT code's match a calculation with all the electrons."}, "notes": ["A Bader charge is not an oxidation state: in a salt it's usually smaller, and in an alloy it also counts how the atoms share the space.", "Our own script averages the atoms' charges, and gives any maximum of the density on a bond between two like atoms of a non-metal or metalloid to those atoms.", "Electrons between the atoms, as in an electride, count as an atom's unless the density has a maximum there.", "The remaining notes are on the crystal's structure and ground state.", "A real form can lie above another if it is made at high pressure or temperature. DFT can also misrank two forms, as r²SCAN puts rutile above anatase, and hcp Co above bcc.", "Without a U, r²SCAN can turn an insulating oxide or halide with moments into a metal.", "r²SCAN can give a metal moments that are too large, or that the real one lacks, and can choose the wrong order."], "caution": "The crystal's structure or ground state is in some doubt; see the notes after the results.", "values": {"mean_charges_e": {"Ag": 0.31, "Ni": 1.42, "O": -1.02}, "mean_basin_volumes_Å3": {"Ag": 16.1, "Ni": 7.4, "O": 10.1}}, "structure": {"cell": {"a": 4.991, "b": 2.917, "c": 8.213, "beta": 93.36}, "sites": [["Ag", "4i", 0.1886, 0, 0.6397], ["Ni", "2a", 0, 0, 0], ["O", "4i", 0.3316, 0, 0.1233]], "relaxed_in": "r²SCAN", "starting_structure": "a measured one from the Crystallography Open Database"}, "ground_state": {"method": "r²SCAN", "program": "our DFT code", "energy_above_hull_meV_per_atom": 34, "magnetic_order": "antiferromagnetic", "kind_of_order_is_decided_in_this_method": false}, "notes_on_the_results": {"notes": ["The remaining notes are on the crystal's structure and ground state.", "The crystal's relaxation began in space group R-3m with 5 atoms in the primitive cell, and didn't keep that symmetry.", "Another structure of this formula, in space group C2/m too, with much the same sites but 5% larger in volume, lies 25 meV per atom below the crystal.", "The magnetic order is undecided, since the lowest states are too close to rank with confidence."]}, "run_times": {"this_property": ["Our DFT code, r²SCAN single point with Bader charges (10 atoms, 784 k-points, spin-polarised): 19 s on 16 vCPUs (AMD EPYC)."]}}